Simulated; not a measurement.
{"property": "core-level binding energies and their shifts (XPS)", "surface": "fluorinated monoclinic HfO₂(001), with 7.6 bridging F per nm²", "species": "TiCl4 (titanium tetrachloride), adsorbed whole. Its Ti is bonded to 1 O of the surface; 2 of its Cl are each bonded to 1 Hf of the surface.", "structure_from": "r²SCAN+rVV10 in our DFT code relaxed it, after a search with a learned potential. It's the lowest structure found in which the adsorbate stays whole, and its reactions, which may lead lower, weren't searched for. In that functional it lies at -2.08 eV from the clean slab and the free adsorbate.", "series": ["Core levels after adsorption of the compounds MCl4 on fluorinated monoclinic HfO₂(001), with 7.6 bridging F per nm², changing the central atom M", "Core levels after adsorption of TiCl4 on monoclinic HfO₂(001), changing how the surface is ended"], "slab": "The slab was cut from the bulk crystal, with 4 trilayers, of which the lowest is held. Water was split on it, at places that were sought with the learned potential PET-MAD and ranked in r²SCAN+rVV10, and each OH was then replaced by F. Its back has the same ending, which is held too. Here its cell has 16 F, 56 O, 32 Hf, Ti and 4 Cl in all, on 1.06 nm², which makes 0.95 of the added species per nm². A form in which half of the F have changed places with O is lower by about 0.01 eV for each F. The clean face is metastable, as a rearranged form of a slab of 104 atoms lies about 0.2 eV lower in r²SCAN+rVV10.", "definition": "A binding energy is the energy that takes one electron out of that atom's core shell, with the other electrons relaxed and the nuclei held, as in the main line of an X-ray photoelectron spectrum (XPS). It counts from the clean face's vacuum level, with the substrate's own lines held where they are on the clean face, as spectra are aligned in practice. A measured spectrum counts from the sample's Fermi level, and so lies several eV lower, so it's the distances between the lines here, the substrate's included, that compare with one. A shift is this line less the other, so that a positive one is a higher binding energy. Its initial-state part is the change in the depth of the shell's Kohn–Sham level without a hole, and its final-state part is the rest, which is negative where the hole is better screened. Satellites, multiplets and vibrations are left out.", "method": "Plane-wave PAW DFT in VASP 6.6.1, in r²SCAN, HSE06 and PBEsol, all on that one structure, with a cutoff of 450 eV, real-space projectors, Gaussian smearing of 0.05 eV, the Γ point, and the Coulomb kernel cut off across the vacuum. The PAW files are F, O, Hf_sv_GW, Ti_sv and Cl_GW. Each energy is the difference of two self-consistent total energies, with and without the hole (ΔSCF). The hole is spherical and has no spin, and the rest of the core is frozen. The runs have no spin. The electron leaves the slab. Our own classical correction turns the thin slab, with a hole in every cell, into a thick solid with one hole. It treats the hole as a charge in a layered dielectric (after Komsa and Pasquarello, Phys. Rev. Lett. 110, 095505, 2013), whose permittivity is the slab's own answer to a field in r²SCAN. With a hole the bands' fillings are held, with few or no empty bands, so VASP's warnings of too few bands and of their order are expected. The energy is minimised until a step gains under 3 meV, or for at most 16 steps (twice, if those still gain over 30), in PBEsol from the ground state's orbitals, and then in each other functional from the last one's. That aims at the state which grows out of the ground state, though where the hole pulls an empty level down, electrons can drift into it. Charges are Bader's, from critic2, and count the hole's own. They're only a rough guide to a shift, since a hole makes its atom's basin swell, and the border between two atoms of one element moves easily. So a species' gain of Bader electrons overstates what the hole draws from the slab, most of all where its atom is bonded to the surface. A bond here is a distance within about 0.4 Å of the sum of two covalent radii.", "scale": "The calculation gives only differences, so each functional is made to match one measured line of each element, which no shift depends on: Ti 2p3/2 at 453.8 eV from the Fermi level in titanium (as given by the X-Ray Data Booklet), with HSE06 made to match r²SCAN on TiCl4 gas instead; Cl 2p3/2 at 207.39 eV in HCl gas (as given by Beach, 1985); Hf 4f7/2 at 14.2 eV from the Fermi level in hafnium (as given by the X-Ray Data Booklet), with HSE06 made to match r²SCAN on HfCl4 gas instead; O 1s at 539.9 eV in H2O gas (as given by Ozaki et al., 2016). ", "known_errors": "Our lab check was on OH, water and small molecules on oxides, half of them on TiO₂. r²SCAN missed 14 measured shifts between two lines of one element in one sample by 0.30 eV on average, or 11% of their mean size (HSE06 by 0.31 eV and PBEsol by 0.29 eV), and by 1.1 at most, and had the right sign in 14 of the 14 of 0.2 eV or more. It missed 4 distances between lines of unlike elements by 0.34 eV on average, or 0.16% (HSE06 by 0.26 eV and PBEsol by 0.53 eV), and by 0.5 at most. That met our own marks. It had no case like this one, with such a species on this sort of substrate, so these values' errors may be larger. A transition metal's own line in a compound is less sure: r²SCAN missed 6 measured shifts of Ti, Cr, Fe and Co between gases by 0.45 eV on average, or 18% (HSE06 by 0.30 eV). The scale of Ti and Hf is set in a metallic crystal, and carries over to other materials less well. On such scales r²SCAN's binding energies of gases were off from measurements by -0.1 to +0.1 eV for Sn, -1.2 to -0.3 eV for Ti, -1.1 to -0.3 eV for Cr, +0.3 to +0.4 eV for Fe and +0.2 to +0.9 eV for Co (at most 0.3%), and no other element was tested. A distance between such a line and another element's has that error too, and shifts between like compounds should be surer. On the molecules by which we chose the PAW files, r²SCAN's shifts differed on average from those of all-electron PySCF, whose whole core relaxes, by 0.09 eV for Ti (3%; 3 molecules; 0.10 eV in the final-state part alone), 0.09 eV for Cl (3%; 7 molecules; 0.03 eV in the final-state part alone), 0.04 eV for Hf (2%; 3 molecules; 0.25 eV in the final-state part alone) and 0.03 eV for O (2%; 8 molecules; 0.05 eV in the final-state part alone). In tests on a few insulators and semiconductors, a line moved by 0.03 eV on average and 0.16 at most with the holes twice as far apart, at the same coverage (21 holes, in PBEsol); by 0.03 eV on average and 0.10 at most with a thicker slab (9 holes, in PBEsol); by 0.01 eV on average and 0.08 at most with a finer k-mesh (15 holes, in PBEsol); by 0.03 eV on average and 0.13 at most with a cutoff of 600 eV and exact projectors (9 holes, in r²SCAN). Between our thin slabs of one compound, the distance of the substrate's own lines from each other varies by up to about 0.4 eV (0.7 in SrTiO₃). No shift of a surface species from a free molecule was checked against measurements, and such a one also has the error of the face's vacuum level. The lines are for this coverage, and include the field of the species in the other cells. In three PBEsol tests outside metals, a quarter of the coverage moved a line by 0.14 to 0.37 eV, or 14 to 27% of the species' change to the vacuum level. A line also depends on its structure: bonds 0.02 Å shorter moved one molecule's Hf 4f by 0.22 eV.", "substrate": {"about": "Its own lines are of a hole on one atom near the clean slab's middle, which is only 5 Å under its outermost atoms, moved by their initial-state shifts to the mean of that element's atoms there.", "binding_energy_eV": {"Hf 4f7/2": {"r²SCAN": 22.56, "HSE06": 22.59, "PBEsol": 22.15}, "O 1s": {"r²SCAN": 536.44, "HSE06": 536.48, "PBEsol": 536.52}}, "standard_deviation_of_those_atoms'_levels_in_r²SCAN_eV": {"Hf": 0.04, "O": 0.17}, "electronic_permittivity_in_the_slab's_middle_in_r²SCAN": 4.3, "change_of_the_vacuum_level_from_the_clean_face's_in_r²SCAN_eV": 0.34}, "lines": [{"line": "Ti 2p3/2", "atom": "Ti1", "which_is": "Ti in TiCl4, bonded to 4 Cl, and to O of the surface", "atoms_like_it_with_itself": 1, "bond_lengths_ang": {"Cl": [2.17, 2.19, 2.38, 2.43], "surface O": [1.9]}, "height_over_the_clean_face's_outermost_heavy_atom_ang": 1.7, "doubt": "Its energy was slow to settle, probably as electrons drifted into a level that the hole pulls down. So every functional's value may include some or all of that transfer, and a measured line may be split, or lie higher. ", "binding_energy_eV": {"r²SCAN": 463.99, "HSE06": 464.13, "PBEsol": 463.54}, "shifts": [{"from": "free TiCl4's Ti bonded to 4 Cl", "eV": {"r²SCAN": -0.97, "HSE06": -0.83, "PBEsol": -1.02}, "initial-state_part_in_r²SCAN_eV": 0.33, "final-state_part_in_r²SCAN_eV": -1.3}], "in_r²SCAN": {"bader_charge_without_and_with_the_hole_e": [2.09, 1.83], "species'_gain_of_bader_electrons_with_the_hole": 0.37, "correction_for_the_hole's_images_already_included_eV": 3.4}}, {"line": "Cl 2p3/2", "atom": "Cl2", "which_is": "Cl in TiCl4, bonded to Ti, and to Hf of the surface", "atoms_like_it_with_itself": 2, "bond_lengths_ang": {"Ti": [2.38], "surface Hf": [2.69]}, "height_over_the_clean_face's_outermost_heavy_atom_ang": 1.3, "binding_energy_eV": {"r²SCAN": 204.58, "HSE06": 204.66, "PBEsol": 204.57}, "shifts": [{"from": "free TiCl4's Cl bonded to Ti", "eV": {"r²SCAN": -1.44, "HSE06": -1.41, "PBEsol": -1.46}, "initial-state_part_in_r²SCAN_eV": -0.33, "final-state_part_in_r²SCAN_eV": -1.11}], "in_r²SCAN": {"bader_charge_without_and_with_the_hole_e": [-0.6, 0.05], "species'_gain_of_bader_electrons_with_the_hole": 0.18, "correction_for_the_hole's_images_already_included_eV": 3.33}}, {"line": "Cl 2p3/2", "atom": "Cl3", "which_is": "Cl in TiCl4, bonded to Ti", "atoms_like_it_with_itself": 1, "bond_lengths_ang": {"Ti": [2.19]}, "height_over_the_clean_face's_outermost_heavy_atom_ang": 3.0, "binding_energy_eV": {"r²SCAN": 204.37, "HSE06": 204.46, "PBEsol": 204.37}, "shifts": [{"from": "free TiCl4's Cl bonded to Ti", "eV": {"r²SCAN": -1.66, "HSE06": -1.61, "PBEsol": -1.66}, "initial-state_part_in_r²SCAN_eV": -0.5, "final-state_part_in_r²SCAN_eV": -1.16}], "in_r²SCAN": {"bader_charge_without_and_with_the_hole_e": [-0.48, 0.12], "species'_gain_of_bader_electrons_with_the_hole": 0.22, "correction_for_the_hole's_images_already_included_eV": 3.53}}, {"line": "Cl 2p3/2", "atom": "Cl4", "which_is": "Cl in TiCl4, bonded to Ti", "atoms_like_it_with_itself": 1, "bond_lengths_ang": {"Ti": [2.17]}, "height_over_the_clean_face's_outermost_heavy_atom_ang": 2.9, "binding_energy_eV": {"r²SCAN": 204.77, "HSE06": 204.86, "PBEsol": 204.76}, "shifts": [{"from": "free TiCl4's Cl bonded to Ti", "eV": {"r²SCAN": -1.25, "HSE06": -1.2, "PBEsol": -1.27}, "initial-state_part_in_r²SCAN_eV": -0.1, "final-state_part_in_r²SCAN_eV": -1.15}], "in_r²SCAN": {"bader_charge_without_and_with_the_hole_e": [-0.45, 0.14], "species'_gain_of_bader_electrons_with_the_hole": 0.21, "correction_for_the_hole's_images_already_included_eV": 3.51}}, {"line": "Hf 4f7/2", "atom": "Hf5", "which_is": "surface Hf bonded to 4 O and 2 F, and to Cl of the species", "atoms_like_it_with_itself": 1, "bond_lengths_ang": {"O": [1.93, 2.06, 2.15, 2.27], "F": [2.09, 2.16], "species Cl": [2.69]}, "height_over_the_clean_face's_outermost_heavy_atom_ang": -1.0, "binding_energy_eV": {"r²SCAN": 22.62, "HSE06": 22.66, "PBEsol": 22.2}, "shifts": [{"from": "the substrate's own line", "eV": {"r²SCAN": 0.06, "HSE06": 0.08, "PBEsol": 0.06}, "initial-state_part_in_r²SCAN_eV": -0.13, "final-state_part_in_r²SCAN_eV": 0.19}], "in_r²SCAN": {"bader_charge_without_and_with_the_hole_e": [2.65, 2.8], "correction_for_the_hole's_images_already_included_eV": 3.03}}, {"line": "Hf 4f7/2", "atom": "Hf6", "which_is": "surface Hf bonded to 4 O and 2 F, and to Cl of the species", "atoms_like_it_with_itself": 1, "bond_lengths_ang": {"O": [2.01, 2.07, 2.1, 2.24], "F": [2.08, 2.12], "species Cl": [2.6]}, "height_over_the_clean_face's_outermost_heavy_atom_ang": -1.1, "binding_energy_eV": {"r²SCAN": 23.06, "HSE06": 23.12, "PBEsol": 22.6}, "shifts": [{"from": "the substrate's own line", "eV": {"r²SCAN": 0.5, "HSE06": 0.53, "PBEsol": 0.45}, "initial-state_part_in_r²SCAN_eV": 0.36, "final-state_part_in_r²SCAN_eV": 0.14}], "in_r²SCAN": {"bader_charge_without_and_with_the_hole_e": [2.67, 2.81], "correction_for_the_hole's_images_already_included_eV": 3.06}}, {"line": "O 1s", "atom": "O7", "which_is": "surface O bonded to 2 Hf, and to Ti of the species", "atoms_like_it_with_itself": 1, "bond_lengths_ang": {"Hf": [2.07, 2.08], "species Ti": [1.9]}, "height_over_the_clean_face's_outermost_heavy_atom_ang": -0.2, "binding_energy_eV": {"r²SCAN": 536.64, "HSE06": 536.71, "PBEsol": 536.68}, "shifts": [{"from": "the substrate's own line", "eV": {"r²SCAN": 0.2, "HSE06": 0.23, "PBEsol": 0.17}, "initial-state_part_in_r²SCAN_eV": 0.21, "final-state_part_in_r²SCAN_eV": -0.01}], "in_r²SCAN": {"bader_charge_without_and_with_the_hole_e": [-1.23, -0.77], "correction_for_the_hole's_images_already_included_eV": 3.18}}], "agreement_of_the_functionals": {"shifts_whose_sign_they_agree_on": 6, "shifts_whose_sign_they_disagree_on": 0, "other_shifts_within_0.1_eV_of_zero_in_one_or_more": 1, "their_mean_span": "0.07 eV, or 8% of the shifts' mean size"}, "clean_face's_top_atoms'_binding_energies_in_r²SCAN_eV": ["Hf bonded to 4 O and 2 F, 1.1 Å deep: 22.73", "O bonded to 2 Hf, 0.2 Å deep: 535.68", "Hf bonded to 5 O and 2 F, 1.4 Å deep: 22.87", "O bonded to 3 Hf, 1.7 Å deep: 536.38", "O bonded to 4 Hf, 2.5 Å deep: 536.84"], "structure": {"about": "In Å, with z along the outward normal. The atoms with lines are numbered, and the rest of the species and the slab's nearest atoms follow.", "cell_ang": [[10.179, 0.0, 0.0], [0.0, 10.368, 0.0], [0.0, 0.0, 24.0]], "atoms": ["Ti1 0.00 0.00 0.00", "Cl2 -2.35 0.04 -0.34", "Cl3 -0.09 -1.73 1.34", "Cl4 0.05 1.80 1.20", "Hf5 -3.43 -0.71 -2.69", "Hf6 1.71 -0.74 -2.73", "O7 0.15 0.31 -1.86", "Cl 2.40 -0.20 -0.28", "O -4.85 0.36 -1.94", "O 2.93 0.70 -3.43", "O -2.13 0.68 -3.47", "Hf -0.46 1.81 -3.18", "F 3.33 -2.01 -2.43", "F -4.42 -2.24 -1.66", "O 1.15 -2.22 -4.11", "F 0.63 -2.21 -1.66", "O -3.95 -2.22 -4.12", "F -1.76 -2.05 -2.40", "O 0.62 0.30 -4.38", "O -4.46 0.30 -4.44", "F 0.71 2.86 -1.77", "Hf -5.51 1.78 -3.08", "Hf -5.44 -3.43 -3.08", "Hf 2.22 1.40 -5.35", "Hf -0.37 -3.44 -3.08", "Hf -2.89 1.38 -5.36", "Hf 0.01 -1.23 -5.77", "F -1.75 3.23 -2.33", "Hf -5.08 -1.23 -5.77"]}, "run_times": ["the ground state of a slab in VASP, in PBEsol and then r²SCAN and then HSE06, with its answer to a field (109 atoms): 2,025 s on 16 vCPUs (AMD EPYC).", "a core hole of a slab in VASP, in PBEsol and then r²SCAN and then HSE06, 7 runs (109 atoms): 1,064 to 2,184 s each on 16 vCPUs (AMD EPYC, Intel Xeon)."]}